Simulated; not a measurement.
{"formula": "Ni8Pd2Cu", "space_group": "P-1", "property": "Bader charges", "method": {"name": "r²SCAN, with Bader's analysis of the density", "program": "our DFT code", "known_error": "In our tests on over 100 crystals, our DFT code's and VASP's mean charges of an element differed by 0.01 e in the median, and by about 0.3 e at most, in perchlorates, where our DFT code's match a calculation with all the electrons."}, "notes": ["Sites are numbered by element in the order of the structure's list, and are given only where an element's atoms differ by 0.05 e or more.", "A Bader charge is not an oxidation state: in a salt it's usually smaller, and in an alloy it also counts how the atoms share the space.", "Our own script averages the atoms' charges, and gives any maximum of the density on a bond between two like atoms of a non-metal or metalloid to those atoms.", "Electrons between the atoms, as in an electride, count as an atom's unless the density has a maximum there.", "The remaining notes are on the crystal's structure and ground state.", "r²SCAN can give a metal moments that are too large, or that the real one lacks, and can choose the wrong order."], "structure": {"cell": {"a": 4.388, "b": 5.646, "c": 5.678, "alpha": 107.45, "beta": 97.35, "gamma": 104.9}, "sites": [["Ni", "2i", 0.0853, 0.3567, 0.8093], ["Ni", "2i", 0.1814, 0.7359, 0.6376], ["Ni", "2i", 0.2677, 0.0784, 0.4563], ["Ni", "2i", 0.4491, 0.8284, 0.0943], ["Pd", "2i", 0.363, 0.4535, 0.2638], ["Cu", "1a", 0, 0, 0]], "relaxed_in": "r²SCAN", "starting_structure": "a calculated one from the Alexandria database"}, "values": {"mean_charges_e": {"Ni": 0.08, "Pd": -0.35, "Cu": 0.09}, "charges_of_unlike_sites_e": {"Ni1": 0.1, "Ni2": 0.09, "Ni3": 0.05, "Ni4": 0.06}, "mean_basin_volumes_Å3": {"Ni": 10.8, "Pd": 14.6, "Cu": 10.6}}, "ground_state": {"method": "r²SCAN", "program": "our DFT code", "energy_above_hull_meV_per_atom": 67, "magnetic_order": "ferromagnetic"}, "run_times": {"this_property": ["Our DFT code, r²SCAN single point with Bader charges (11 atoms, 768 k-points, spin-polarised): 3.6 min on 16 vCPUs (AMD EPYC)."]}}